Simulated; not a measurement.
{"formula": "K2CeAcTe4", "space_group": "P2/m", "property": "magnetic ground state among collinear orders", "method": {"name": "r²SCAN+rVV10", "program": "dft", "known_error": "On compounds of Ce, Yb and the actinides in our tests, it told rightly whether a magnet has a net moment or is an antiferromagnet in 29 of 41, and gave moments to 30 of 43 that have no magnetic order."}, "notes": ["The moments are spins alone, and a site's is that within a sphere whose radius is about 0.4 of its atom's shortest bond.", "The values with spin–orbit coupling rest on a further run, with no atom moved and the spins started along c. All the others leave it out. A small change in Ce's spin doesn't show that the coupling matters little.", "r²SCAN leaves the 4f electron of trivalent Ce at the Fermi level, which can make an insulator a metal. A partly filled 4f shell has several states in r²SCAN, and a calculation can end in one that is up to 0.1 eV per atom above the lowest.", "The moment on Ce is the spin alone, without the orbital moment, which opposes the spin and is usually larger."], "caution": "Some of these results are doubtful; see the notes after them.", "values": {"magnetic_order": "antiferromagnetic", "kind_of_order_is_decided_in_this_method": true, "net_moment_μB_per_formula_unit": 0.0, "site_moments_μB": {"Ce": [1.05, -1.05]}, "with_spin_orbit": {"sizes_of_spin_moments_μB": {"Ce": 1.04}}, "without_it_on_the_same_k_points": {"sizes_of_spin_moments_μB": {"Ce": 1.05}}, "list_of_orders": [{"order": "the ground state's order (spins opposed in all of the Ce–Ce pairs at 4.73 Å, none at 8.20 Å and none at 8.54 Å)", "energy_meV_per_magnetic_atom": -0.7}, {"order": "spins opposed in all of the Ce–Ce pairs at 4.73 Å, none at 8.20 Å and all at 8.54 Å", "energy_meV_per_magnetic_atom": -0.6}, {"order": "spins opposed in all of the Ce–Ce pairs at 4.73 Å, all at 8.20 Å and none at 8.54 Å", "energy_meV_per_magnetic_atom": -0.5}, {"order": "spins opposed in all of the Ce–Ce pairs at 4.73 Å, all at 8.20 Å and all at 8.54 Å", "energy_meV_per_magnetic_atom": -0.5}, {"order": "parallel spins", "energy_meV_per_magnetic_atom": 0}]}, "structure": {"cell": {"a": 8.201, "b": 4.734, "c": 8.538, "beta": 108.67}, "sites": [["K", "1a", 0, 0, 0], ["K", "1e", 0.5, 0.5, 0], ["Ce", "1f", 0, 0.5, 0.5], ["Ac", "1g", 0.5, 0, 0.5], ["Te", "2m", 0.2317, 0, 0.7203], ["Te", "2n", 0.2494, 0.5, 0.2743]], "relaxed_in": "r²SCAN+rVV10", "starting_structure": "a calculated one from the Alexandria database"}, "ground_state": {"method": "r²SCAN+rVV10", "program": "dft", "energy_above_hull_meV_per_atom": 4}, "notes_on_the_results": {"notes": ["By their coarse meshes of k-points, the list's energies can be several meV off.", "The lowest orders that were compared lie within 1 meV per magnetic atom of each other, so in this method the crystal would order only below about 10 K, if at all, unless other pairs of spins couple more strongly.", "Spins are opposed in all of the Ce–Ce pairs at 4.73 Å. The spins form alternating (010) layers, 4.7 Å apart.", "This is the lowest state found from nine collinear starts. The list's distances and energies, per Ce, are from rougher runs with fewer k-points, on the structure relaxed from parallel spins. With the full k-points, and relaxed only where that promised a gain, this state lies 0.7 meV per Ce below parallel spins. Relaxing this order promised next to no gain, so its structure is the one to which the parallel start relaxed. The list leaves out further states, from −0.1 up.", "Beside the open 4f shell of trivalent Ce, the gap in r²SCAN+rVV10 usually opens at the 4f levels, and one of this size was typically a third of HSE06's in our tests."]}}